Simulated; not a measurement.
{"formula": "BaY2Te4", "space_group": "Pnma", "property": "dielectric response", "method": {"name": "r²SCAN perturbation theory for the field, and r²SCAN+rVV10 finite displacements for the vibrations, at 0 K", "program": "dft", "known_error": "In our tests against measurements, in r²SCAN, electronic permittivities of main-group and closed-shell compounds were typically 4% too high (65 crystals), and static ones under 20 were 4% off (85, mostly measured at room temperature)."}, "notes": ["In our tests on crystals that have gaps under 1.5 eV and no Pb or Bi, the electronic permittivity was up to 40% off.", "The indices and the reflectance, at normal incidence, hold well below the gap and above the vibrations, and the polarisability is by Clausius and Mossotti's relation. A single permittivity is a mean over directions, and the single index and the reflectance follow from the mean electronic permittivity. The principal indices are listed lowest first, and the birefringence is their spread.", "Tensors have x along a and y in the plane of a and b, and a Born tensor is that of the atom at its site's listed position, with a row for each direction of the field. An element's sites are numbered in the structure's order.", "The listed frequencies are harmonic, at Γ and transverse, with each degenerate set given once. Stability away from Γ wasn't calculated.", "The values leave out spin–orbit coupling.", "The remaining notes are on the crystal's structure and ground state.", "Without spin–orbit coupling, a narrow gap in r²SCAN+rVV10 of a compound of Sb, Te, Hg or Tl can be too wide as well as too narrow.", "With spin–orbit coupling a gap in r²SCAN+rVV10 is usually too narrow, so it needn't be nearer the real one than the gap without."], "caution": "Some of these results are doubtful; see the notes after them.", "values": {"static_permittivity": 14.9, "electronic_permittivity": 7.51, "ionic_permittivity": 7.41, "refractive_index": 2.74, "principal_refractive_indices": [2.694, 2.755, 2.773], "birefringence": 0.078, "reflectance_below_the_gap": 0.217, "electronic_polarisability_Å3_per_formula_unit": 40.4, "static_permittivity_tensor": [[14.1, 0, 0], [0, 15.7, 0], [0, 0, 15.0]], "electronic_permittivity_tensor": [[7.26, 0, 0], [0, 7.69, 0], [0, 0, 7.59]], "born_charges_e": [{"site": "Ba", "mean": 2.76, "tensor": [[3.02, 0, -0.06], [0, 2.41, 0], [0.15, 0, 2.84]]}, {"site": "Y1", "mean": 3.89, "tensor": [[3.17, 0, -0.15], [0, 4.23, 0], [-0.03, 0, 4.29]]}, {"site": "Y2", "mean": 3.79, "tensor": [[3.39, 0, -0.46], [0, 4.4, 0], [-0.33, 0, 3.58]]}, {"site": "Te1", "mean": -2.54, "tensor": [[-2.29, 0, -0.21], [0, -2.8, 0], [-0.03, 0, -2.52]]}, {"site": "Te2", "mean": -2.67, "tensor": [[-3.1, 0, -0.13], [0, -2.86, 0], [-0.11, 0, -2.04]]}, {"site": "Te3", "mean": -2.55, "tensor": [[-2.08, 0, 0.19], [0, -2.88, 0], [0.07, 0, -2.7]]}, {"site": "Te4", "mean": -2.68, "tensor": [[-2.09, 0, 0.54], [0, -2.5, 0], [0.6, 0, -3.44]]}], "infrared_active_frequencies_cm-1": [34, 38, 42, 47, 57, 66, 70, 71, 74, 75, 84, 84, 94, 95, 96, 100, 100, 100, 112, 119, 130, 131, 133, 138, 145, 148, 155, 163, 175, 179, 187, 190], "permittivity_that_each_adds": [0.01, 0.0, 0.06, 0.01, 0.02, 0.0, 0.0, 0.08, 0.12, 0.08, 0.95, 0.3, 0.01, 0.02, 0.01, 0.0, 0.56, 0.05, 0.05, 0.07, 1.54, 0.0, 0.04, 1.02, 0.27, 0.66, 1.03, 0.36, 0.0, 0.0, 0.07, 0.01], "other_optical_frequencies_cm-1": [31, 35, 40, 44, 48, 50, 50, 53, 54, 55, 57, 58, 64, 67, 74, 75, 76, 80, 85, 88, 92, 93, 97, 97, 98, 99, 102, 103, 103, 104, 105, 119, 121, 126, 128, 130, 130, 130, 138, 138, 138, 147, 150, 158, 163, 174, 180, 181, 190], "highest_polar_longitudinal_frequency_cm-1": 202}, "structure": {"cell": {"a": 13.708, "b": 4.458, "c": 16.193}, "sites": [["Ba", "4c", 0.2385, 0.25, 0.1695], ["Y", "4c", 0.059, 0.25, 0.3906], ["Y", "4c", 0.0815, 0.25, 0.9036], ["Te", "4c", 0.0914, 0.25, 0.5765], ["Te", "4c", 0.2956, 0.25, 0.8387], ["Te", "4c", 0.3723, 0.25, 0.5292], ["Te", "4c", 0.4726, 0.25, 0.284]], "relaxed_in": "r²SCAN+rVV10", "starting_structure": "a measured one from the Crystallography Open Database"}, "ground_state": {"method": "r²SCAN+rVV10", "program": "dft", "energy_above_hull_meV_per_atom": 0, "magnetic_order": "none"}, "notes_on_the_results": {"notes": ["The least direct gap is only 1.08 eV in r²SCAN+rVV10, whose gaps are usually too narrow, so the electronic permittivity and the figures that grow with it may be too large. In our tests r²SCAN's ε∞ was 7% above measurement in GaAs, but 29% in Cu₂O, whose band edge has d states.", "Of the 7.41 that the ions add to the mean permittivity, 1.54 comes from the vibration at 130 cm⁻¹ (kinetic energy 63% Y and 35% Te), 1.03 from that at 155 cm⁻¹ (70% Y and 29% Te) and 1.02 from that at 138 cm⁻¹ (68% Y and 31% Te). The lowest vibration that adds 0.1 or more is at 74 cm⁻¹ (69% Te, 18% Ba and 14% Y), and adds 0.12. The polar vibrations' mean frequency, weighted by what each adds and taken over inverse squares, is 115 cm⁻¹. That leaves out those under 57 cm⁻¹, which together add only 0.09.", "The lowest optical vibration's kinetic energy is 62% Te, 22% Y and 16% Ba, and the highest one's 74% Y and 26% Te.", "The structure's symmetry forbids piezoelectricity.", "The remaining notes are on the crystal's structure and ground state.", "The ground state's band edges weren't searched for again with spin–orbit coupling, so its gap with that may be too wide."]}, "run_times": {"this_property": ["r²SCAN+rVV10 finite-difference Γ-point phonons with their ground state (28 atoms, 24 k-points): 18 s on one H100 GPU.", "r²SCAN DFPT permittivity and Born charges with their ground state (28 atoms, 24 k-points, further k-points of its own for the field's response): 2.7 min on 16 vCPUs (AMD EPYC).", "Together these used 44 vCPU-minutes and 18 s of an H100."]}}